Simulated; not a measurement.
{"formula": "FeCl2", "space_group": "C2/m", "property": "altermagnetism and spin splitting", "method": {"name": "r²SCAN+U+rVV10 (U = 2.5 eV on Fe)", "program": "dft", "known_error": "Its classing of a given order agreed with a second analysis for all 137 antiferromagnets in our tests, so it is as sure as the calculated order and structure."}, "notes": ["The remaining notes are on the crystal's structure and ground state.", "In our tests on five chlorides and bromides, the gap in r²SCAN with a U was up to 1.5 eV too narrow.", "r²SCAN+U+rVV10 can choose the wrong magnetic order, or give one to a crystal that really has none.", "With a U, an order of the d orbitals can distort a crystal far more than it really does."], "caution": "The crystal's structure or ground state is in some doubt; see the notes after the results.", "values": {"is_altermagnet": false, "largest_spin_moment_within_a_sphere_μB": 3.62}, "measured": ["Measured on FeCl2 (hexagonal, R-3m): ordered moment 4.4 μB (for Fe, neutron diffraction).", "Measured on FeCl2 (R-3m): ordered moment 4.2 μB (for Fe, 4.2 K)."], "structure": {"cell": {"a": 6.283, "b": 3.543, "c": 5.809, "beta": 90.01}, "sites": [["Fe", "2a", 0, 0, 0], ["Cl", "4i", 0.3343, 0, 0.7622]], "relaxed_in": "r²SCAN+U+rVV10 (U = 2.5 eV on Fe)", "starting_structure": "a calculated one from the Materials Project"}, "ground_state": {"method": "r²SCAN+U+rVV10", "program": "dft", "energy_above_hull_meV_per_atom": 0, "magnetic_order": "antiferromagnetic"}, "notes_on_the_results": {"notes": ["In the calculated order, spins are parallel out to 3.61 Å, and opposed in all of the Fe–Fe pairs at 5.81 Å and in none at 6.17 Å. The real crystal's pattern can be another.", "It isn't an altermagnet, since a translation takes one spin's atoms to the other's, which makes the two spins' bands the same at every k-point. None of the orders that were searched is one.", "The remaining notes are on the crystal's structure and ground state.", "The crystal's relaxation began in space group P-3m1 with 3 atoms in the primitive cell, and didn't keep that symmetry.", "Learned potentials relaxed some other structures of this formula and put them higher, and DFT didn't calculate them, so one may still be lower."]}}